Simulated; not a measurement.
{"material": "amorphous Hf₈₄Al₁₀La₆ oxide", "family": "amorphous high-κ oxides", "design": {"base": "Hf", "second": "La", "second_percent": 6, "third": "Al", "third_percent": 10, "fourth": null, "fourth_percent": 0, "nitrogen": 0}, "nominal_atomic_percent": {"Al": 3.42, "Hf": 28.77, "La": 2.05, "O": 65.75}, "method": "One cell of this glass, which learned potentials quenched from the melt and DFT then relaxed. One cell's values scatter about the glass's. Springs kept the hot anions from pairing. So fast a quench leaves more disorder than a real glass has, and the composition may really crystallise or unmix. VASP then calculated the cells in r²SCAN+rVV10 at one k-point, without spin. A cell counts as relaxed if no force is over 0.15 eV/Å. A learned potential proposes how the ions follow a strain or a field, and directions in which it slides are pinned. That can leave one cell's modulus a fifth too high. The moduli are Voigt's averages, an upper bound. Neighbours are counted within 1.32 times the cation's usual distance to its three nearest anions, and their means are over the cations. The mean bond length averages each kind of bond's median. The formation energy is from the elements' crystals and molecules, whose runs had their own cutoff and k-meshes, with no correction. The electrons' responses are plain r²SCAN's. The spectrum is of independent electrons on a finer mesh, with the empty bands raised by HSE06's shift. Tauc's line is fitted where α is 30,000 to 200,000 per cm, and no gap is given where it ends well below the cells' lowest transitions. The index is at 633 nm, from ε∞ in a finite field, with that spectrum's dispersion.", "check_against_measurements": {"summary": "Against measurements on dense films and bulk glasses of oxides and oxynitrides, this method's mean error, and its root-mean-square error in a change, were: density 1% low and 5% (45 cases); Young's modulus 18% low and 21% (29 cases); index 1% high and 3% (34 cases); dielectric constant κ 3% low and 37% (76 cases); Tauc gap 13% low and 23% (31 cases, and 1 with no value). Over amorphous materials of all sorts, they were 1% high and 2% for 50 bond lengths, and 1% high and 13% for 53 coordination numbers. No formation energy or thermal conductivity was compared.", "properties": {"density": {"bar": "met", "least_change_taken_as_resolved": "12%"}, "Young's modulus": {"bar": "missed, with an error in a change of 21% (23% among films), against a bar of 11% and 64% for predicting no change", "least_change_taken_as_resolved": "26%"}, "refractive index": {"bar": "missed, with an error in a change of 4.1% among films, against a bar of 3.5% and 19% for predicting no change", "least_change_taken_as_resolved": "7%"}, "dielectric constant κ": {"bar": "missed, with an error in a change of 37% (45% among films), against a bar of 15% and 90% for predicting no change", "least_change_taken_as_resolved": "57%"}, "Tauc gap": {"bar": "missed, with an error in a change of 23%, against a bar of 9% and 39% for predicting no change", "least_change_taken_as_resolved": "26%"}, "mean bond length": {"bar": "missed, with an error in a change of 2.7% among films, against a bar of 2% and 22% for predicting no change", "least_change_taken_as_resolved": "4%"}, "mean coordination number": {"bar": "missed, with an error in a change of 13% (15% among films), against a bar of 10% and 69% for predicting no change", "least_change_taken_as_resolved": "17%"}}}, "atoms_in_the_cell": {"Al": 4, "Hf": 29, "La": 2, "O": 67}, "density_g_per_cm3": 8.871, "youngs_modulus_gpa": 143.482, "mean_coordination": 6.286, "mean_bond_length_angstrom": 2.111, "formation_energy_ev_per_atom": -3.685, "static_dielectric_constant": 19.015, "refractive_index": 2.068, "tauc_gap_ev": 5.473, "bulk_modulus_gpa": 118.348, "shear_modulus_gpa": 55.273, "electronic_dielectric_constant": 4.156, "hse06_gap_between_levels_at_gamma_ev": 5.244, "failures": [], "structure_from_the_learned_potential": {"cubic_cell_side_angstrom": 10.771, "positions_angstrom": {"Al": [[0.463, 4.408, 0.717], [6.2, 2.813, 2.21], [5.296, 2.202, 5.804], [3.756, 4.084, 3.962]], "Hf": [[2.867, 0.247, 7.226], [0.444, 5.79, 5.134], [5.203, 5.424, 0.568], [8.165, 3.985, 10.436], [6.037, 5.597, 3.759], [4.044, 8.845, 1.646], [9.079, 9.925, 8.842], [3.629, 0.456, 3.641], [3.099, 2.11, 0.729], [8.864, 2.724, 4.334], [6.917, 0.014, 4.03], [1.206, 8.116, 7.459], [7.684, 2.095, 7.728], [5.594, 0.843, 10.057], [10.042, 5.459, 8.174], [8.116, 7.33, 5.944], [0.583, 8.34, 2.796], [7.819, 8.234, 1.425], [9.309, 0.737, 1.505], [10.734, 0.141, 5.092], [2.42, 5.362, 9.717], [10.641, 2.013, 9.336], [9.205, 5.708, 2.808], [6.327, 9.76, 7.132], [1.919, 3.26, 6.732], [4.002, 8.563, 9.225], [1.132, 2.632, 3.537], [7.384, 7.039, 9.244], [1.143, 9.974, 10.526]], "La": [[3.829, 7.906, 5.066], [5.335, 5.036, 7.362]], "O": [[7.035, 2.324, 9.74], [0.63, 3.946, 9.698], [0.293, 4.479, 6.72], [3.747, 10.241, 5.531], [4.065, 6.55, 9.873], [9.587, 7.528, 1.77], [6.785, 4.118, 1.07], [5.276, 1.744, 1.1], [3.844, 1.522, 9.7], [9.236, 6.219, 4.789], [1.417, 1.204, 10.533], [1.641, 0.622, 4.056], [4.748, 6.959, 1.916], [8.717, 0.588, 4.838], [5.126, 3.863, 5.142], [1.439, 1.718, 7.9], [8.989, 5.878, 9.829], [9.387, 2.378, 0.276], [10.32, 4.092, 3.789], [9.559, 4.658, 1.17], [4.647, 10.344, 8.114], [4.007, 5.851, 4.212], [2.073, 4.129, 4.775], [6.411, 5.141, 9.488], [7.652, 4.322, 3.584], [9.107, 3.468, 8.57], [10.267, 1.501, 2.988], [0.027, 8.933, 9.046], [1.34, 3.143, 1.565], [3.167, 0.2, 1.665], [9.929, 0.185, 10.343], [10.374, 9.109, 4.258], [0.138, 9.899, 1.55], [1.471, 5.797, 0.582], [1.095, 10.047, 6.538], [1.639, 7.296, 5.544], [7.66, 1.819, 2.711], [5.434, 1.493, 4.019], [6.679, 6.952, 0.355], [5.142, 9.615, 10.748], [7.394, 6.882, 2.94], [7.982, 6.019, 7.476], [8.165, 8.745, 10.236], [3.193, 2.491, 3.149], [3.488, 1.968, 6.18], [5.159, 9.767, 3.157], [3.684, 4.075, 0.085], [6.926, 9.064, 5.256], [6.439, 0.76, 6.129], [2.607, 8.603, 0.214], [6.274, 6.492, 5.548], [2.575, 8.707, 3.102], [0.139, 2.185, 5.388], [9.514, 0.935, 7.897], [4.993, 4.194, 2.569], [10.232, 7.063, 6.826], [8.176, 8.716, 7.487], [1.051, 6.432, 8.641], [5.811, 7.975, 8.229], [3.019, 4.448, 7.845], [7.137, 0.093, 8.632], [5.788, 2.807, 7.447], [0.475, 6.347, 3.181], [7.896, 10.101, 2.206], [3.236, 7.811, 7.46], [2.334, 9.758, 8.788], [8.071, 3.087, 6.048]]}}, "structure_relaxed_by_dft": {"cubic_cell_side_angstrom": 10.749, "positions_angstrom": {"Al": [[0.451, 4.382, 0.716], [6.153, 2.771, 2.205], [5.293, 2.217, 5.79], [3.736, 4.096, 3.946]], "Hf": [[2.882, 0.268, 7.264], [0.458, 5.764, 5.113], [5.185, 5.396, 0.575], [8.141, 3.97, 10.414], [6.036, 5.567, 3.782], [4.028, 8.854, 1.651], [9.047, 9.892, 8.825], [3.613, 0.47, 3.67], [3.087, 2.088, 0.699], [8.838, 2.735, 4.299], [6.903, 0.028, 4.008], [1.217, 8.095, 7.416], [7.681, 2.085, 7.699], [5.567, 0.837, 9.975], [10.006, 5.466, 8.142], [8.113, 7.323, 5.906], [0.569, 8.348, 2.817], [7.764, 8.216, 1.439], [9.305, 0.727, 1.506], [10.703, 0.17, 5.129], [2.399, 5.336, 9.691], [10.62, 1.998, 9.308], [9.183, 5.712, 2.8], [6.306, 9.732, 7.098], [1.897, 3.24, 6.688], [4.005, 8.53, 9.22], [1.133, 2.622, 3.518], [7.377, 7.018, 9.236], [1.123, 9.922, 10.488]], "La": [[3.853, 7.9, 5.046], [5.287, 5.049, 7.382]], "O": [[7.038, 2.294, 9.714], [0.629, 3.926, 9.684], [0.295, 4.477, 6.716], [3.802, 10.23, 5.572], [4.064, 6.509, 9.829], [9.549, 7.541, 1.775], [6.753, 4.067, 1.062], [5.245, 1.731, 1.05], [3.795, 1.511, 9.624], [9.213, 6.134, 4.802], [1.402, 1.172, 10.506], [1.631, 0.617, 4.065], [4.753, 6.974, 1.897], [8.693, 0.606, 4.843], [5.11, 3.876, 5.138], [1.44, 1.721, 7.891], [8.99, 5.873, 9.815], [9.377, 2.37, 0.278], [10.313, 4.081, 3.758], [9.53, 4.646, 1.169], [4.665, 10.334, 8.146], [3.989, 5.851, 4.181], [2.059, 4.14, 4.749], [6.409, 5.114, 9.469], [7.638, 4.307, 3.558], [9.088, 3.459, 8.544], [10.236, 1.491, 3.015], [0.026, 8.912, 9.003], [1.332, 3.106, 1.545], [3.163, 0.211, 1.682], [9.901, 0.177, 10.312], [10.339, 9.095, 4.298], [0.135, 9.895, 1.561], [1.468, 5.768, 0.595], [1.131, 10.041, 6.539], [1.655, 7.275, 5.524], [7.643, 1.808, 2.692], [5.443, 1.539, 3.976], [6.696, 6.879, 0.376], [5.146, 9.594, 10.735], [7.38, 6.885, 2.985], [7.975, 6.02, 7.461], [8.131, 8.726, 10.226], [3.19, 2.491, 3.161], [3.477, 1.964, 6.128], [5.145, 9.764, 3.173], [3.667, 4.047, 0.076], [6.926, 9.045, 5.224], [6.405, 0.758, 6.098], [2.606, 8.571, 0.218], [6.245, 6.492, 5.556], [2.564, 8.727, 3.118], [0.173, 2.2, 5.4], [9.505, 0.918, 7.855], [4.975, 4.186, 2.558], [10.21, 7.073, 6.791], [8.16, 8.702, 7.451], [1.052, 6.43, 8.618], [5.809, 7.96, 8.227], [2.991, 4.44, 7.812], [7.13, 0.09, 8.592], [5.77, 2.791, 7.449], [0.452, 6.357, 3.173], [7.889, 10.084, 2.207], [3.258, 7.798, 7.439], [2.342, 9.724, 8.786], [8.038, 3.081, 6.016]]}}, "run_times": ["melt and quench on the learned potential PET-MAD-S 1.6 (with VASP's single points, to correct its pressure), 6 runs (97 to 102 atoms): 3,452 to 8,901 s each on 4 vCPUs (AMD EPYC, Intel Xeon).", "r²SCAN+rVV10 relaxation in VASP, 6 runs (97 to 102 atoms): 358 to 1,126 s each on 16 vCPUs (AMD EPYC).", "r²SCAN response to a field in VASP, 4 runs (97 to 102 atoms): 2,144 to 2,527 s each on 16 vCPUs (AMD EPYC).", "r²SCAN+rVV10 force constants in VASP, 4 runs (97 to 102 atoms): 527 to 1,769 s each on 16 vCPUs (AMD EPYC).", "r²SCAN+rVV10 elastic constants in VASP, 6 runs (97 to 102 atoms): 1,004 to 2,261 s each on 16 vCPUs (AMD EPYC).", "HSE06 levels in VASP, 4 runs (97 to 102 atoms): 323 to 459 s each on 16 vCPUs (AMD EPYC).", "r²SCAN optical spectrum in VASP, 4 runs (97 to 102 atoms): 756 to 1,018 s each on 16 vCPUs (AMD EPYC)."]}